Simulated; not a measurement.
{"formula": "Mn7Sb10O18Br8", "space_group": "P-1", "property": "Bader charges", "method": {"name": "r²SCAN+U+rVV10 (U = 1.7 eV on Mn), with Bader's analysis of the density", "program": "our DFT code", "known_error": "In our tests on over 100 crystals, our DFT code's and VASP's mean charges of an element differed by 0.01 e in the median, and by about 0.3 e at most, in perchlorates, where our DFT code's match a calculation with all the electrons."}, "notes": ["Sites are numbered by element in the order of the structure's list, and are given only where an element's atoms differ by 0.05 e or more.", "A Bader charge is not an oxidation state: in a salt it's usually smaller, and in an alloy it also counts how the atoms share the space.", "Our own script averages the atoms' charges, and gives any maximum of the density on a bond between two like atoms of a non-metal or metalloid to those atoms.", "The values leave out spin–orbit coupling.", "The remaining notes are on the crystal's structure and ground state.", "In our tests on oxides of divalent Mn or Ni, the gap in r²SCAN with a U was mostly too narrow, by up to 1.8 eV.", "r²SCAN+U+rVV10 can choose the wrong magnetic order, or give one to a crystal that really has none."], "structure": {"cell": {"a": 9.927, "b": 10.064, "c": 10.106, "alpha": 74.17, "beta": 66.01, "gamma": 65.28}, "sites": [["Mn", "1a", 0, 0, 0], ["Mn", "2i", 0.0111, 0.65, 0.874], ["Mn", "2i", 0.3454, 0.4611, 0.6022], ["Mn", "2i", 0.3548, 0.7368, 0.7008], ["Sb", "2i", 0.0149, 0.325, 0.7719], ["Sb", "2i", 0.3131, 0.7837, 0.3483], ["Sb", "2i", 0.3255, 0.4341, 0.9668], ["Sb", "2i", 0.3309, 0.1409, 0.864], ["Sb", "2i", 0.3352, 0.086, 0.4765], ["O", "2i", 0.0696, 0.5441, 0.0764], ["O", "2i", 0.0915, 0.1591, 0.9194], ["O", "2i", 0.2289, 0.2774, 0.0164], ["O", "2i", 0.2485, 0.295, 0.7084], ["O", "2i", 0.2586, 0.5628, 0.799], ["O", "2i", 0.3705, 0.9507, 0.3507], ["O", "2i", 0.4042, 0.6574, 0.5005], ["O", "2i", 0.4372, 0.9202, 0.6121], ["O", "2i", 0.4737, 0.2803, 0.8011], ["Br", "2i", 0.0242, 0.6323, 0.6072], ["Br", "2i", 0.0639, 0.9399, 0.7124], ["Br", "2i", 0.2857, 0.7849, 0.9898], ["Br", "2i", 0.3552, 0.4414, 0.3151]], "relaxed_in": "r²SCAN+U+rVV10 (U = 1.7 eV on Mn)", "starting_structure": "a measured one from the Crystallography Open Database"}, "values": {"mean_charges_e": {"Mn": 1.49, "Sb": 1.92, "O": -1.33, "Br": -0.71}, "charges_of_unlike_sites_e": {"Mn1": 1.44, "Mn2": 1.51, "Mn3": 1.52, "Mn4": 1.47, "Sb1": 1.87, "Sb2": 1.92, "Sb3": 1.94, "Sb4": 1.96, "Sb5": 1.91, "O1": -1.33, "O2": -1.34, "O3": -1.31, "O4": -1.31, "O5": -1.37, "O6": -1.3, "O7": -1.37, "O8": -1.31, "O9": -1.32}, "mean_basin_volumes_Å3": {"Mn": 11.1, "Sb": 21.8, "O": 14.1, "Br": 34.6}}, "ground_state": {"method": "r²SCAN+U+rVV10", "program": "our DFT code", "energy_above_hull_meV_per_atom": 0, "magnetic_order": "antiferromagnetic"}, "run_times": {"this_property": ["Our DFT code, r²SCAN+U+rVV10 single point with Bader charges (86 atoms, 32 k-points, spin-polarised): 9.1 min on 32 vCPUs (AMD EPYC)."]}}